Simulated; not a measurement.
{"material": "amorphous Hf₇₆Al₂₄ oxide", "family": "amorphous high-κ oxides", "design": {"base": "Hf", "second": "Al", "second_percent": 24, "third": null, "third_percent": 0, "fourth": null, "fourth_percent": 0, "nitrogen": 0}, "nominal_atomic_percent": {"Al": 8.33, "Hf": 26.39, "O": 65.28}, "method": "One cell of this glass, which learned potentials quenched from the melt and DFT then relaxed. One cell's values scatter about the glass's. Springs kept the hot anions from pairing. So fast a quench leaves more disorder than a real glass has, and the composition may really crystallise or unmix. VASP then calculated the cells in r²SCAN+rVV10 at one k-point, without spin. A cell counts as relaxed if no force is over 0.15 eV/Å. A learned potential proposes how the ions follow a strain or a field, and directions in which it slides are pinned. That can leave one cell's modulus a fifth too high. The moduli are Voigt's averages, an upper bound. Neighbours are counted within 1.32 times the cation's usual distance to its three nearest anions, and their means are over the cations. The mean bond length averages each kind of bond's median. The formation energy is from the elements' crystals and molecules, whose runs had their own cutoff and k-meshes, with no correction. The electrons' responses are plain r²SCAN's. The spectrum is of independent electrons on a finer mesh, with the empty bands raised by HSE06's shift. Tauc's line is fitted where α is 30,000 to 200,000 per cm, and no gap is given where it ends well below the cells' lowest transitions. The index is at 633 nm, from ε∞ in a finite field, with that spectrum's dispersion.", "check_against_measurements": {"summary": "Against measurements on dense films and bulk glasses of oxides and oxynitrides, this method's mean error, and its root-mean-square error in a change, were: density 1% low and 5% (45 cases); Young's modulus 18% low and 21% (29 cases); index 1% high and 3% (34 cases); dielectric constant κ 3% low and 37% (76 cases); Tauc gap 13% low and 23% (31 cases, and 1 with no value). Over amorphous materials of all sorts, they were 1% high and 2% for 50 bond lengths, and 1% high and 13% for 53 coordination numbers. No formation energy or thermal conductivity was compared.", "properties": {"density": {"bar": "met", "least_change_taken_as_resolved": "12%"}, "Young's modulus": {"bar": "missed, with an error in a change of 21% (23% among films), against a bar of 11% and 64% for predicting no change", "least_change_taken_as_resolved": "26%"}, "refractive index": {"bar": "missed, with an error in a change of 4.1% among films, against a bar of 3.5% and 19% for predicting no change", "least_change_taken_as_resolved": "7%"}, "dielectric constant κ": {"bar": "missed, with an error in a change of 37% (45% among films), against a bar of 15% and 90% for predicting no change", "least_change_taken_as_resolved": "57%"}, "Tauc gap": {"bar": "missed, with an error in a change of 23%, against a bar of 9% and 39% for predicting no change", "least_change_taken_as_resolved": "26%"}, "mean bond length": {"bar": "missed, with an error in a change of 2.7% among films, against a bar of 2% and 22% for predicting no change", "least_change_taken_as_resolved": "4%"}, "mean coordination number": {"bar": "missed, with an error in a change of 13% (15% among films), against a bar of 10% and 69% for predicting no change", "least_change_taken_as_resolved": "17%"}}}, "atoms_in_the_cell": {"Al": 8, "Hf": 26, "O": 64}, "density_g_per_cm3": 8.462, "youngs_modulus_gpa": 168.529, "mean_coordination": 6.235, "mean_bond_length_angstrom": 2.065, "formation_energy_ev_per_atom": -3.622, "static_dielectric_constant": 15.848, "refractive_index": 2.027, "tauc_gap_ev": 5.506, "bulk_modulus_gpa": 139.437, "shear_modulus_gpa": 64.89, "electronic_dielectric_constant": 3.999, "hse06_gap_between_levels_at_gamma_ev": 5.388, "failures": [], "structure_from_the_learned_potential": {"cubic_cell_side_angstrom": 10.531, "positions_angstrom": {"Al": [[7.264, 6.207, 8.396], [2.252, 7.189, 10.346], [5.376, 8.457, 7.117], [1.637, 5.708, 8.189], [3.482, 1.201, 0.622], [6.06, 0.214, 2.039], [7.695, 5.282, 0.63], [3.536, 4.115, 3.759]], "Hf": [[9.712, 8.671, 9.86], [6.712, 2.583, 0.399], [9.242, 5.239, 5.785], [1.693, 8.696, 7.763], [5.076, 8.297, 10.068], [4.205, 2.93, 7.86], [4.996, 5.932, 1.925], [10.431, 6.63, 2.331], [9.004, 0.161, 2.642], [5.957, 5.287, 5.366], [0.163, 8.983, 4.772], [7.714, 7.952, 1.842], [2.434, 9.082, 2.372], [3.016, 0.414, 5.773], [1.333, 1.253, 8.718], [9.045, 3.842, 3.023], [5.706, 8.855, 4.346], [8.602, 8.365, 6.936], [9.256, 3.332, 8.723], [1.351, 1.48, 3.344], [6.917, 0.606, 8.331], [9.363, 1.587, 5.774], [1.782, 3.857, 0.642], [1.571, 3.707, 6.047], [2.978, 7.054, 5.028], [6.157, 1.885, 4.939]], "O": [[9.74, 7.284, 5.672], [2.362, 5.105, 4.88], [0.252, 4.874, 7.323], [4.705, 1.611, 6.398], [10.039, 1.962, 2.626], [0.841, 0.76, 5.257], [8.565, 3.544, 6.899], [10.113, 5.382, 3.953], [2.199, 2.025, 1.551], [2.591, 2.709, 4.414], [10.343, 3.25, 5.053], [6.521, 6.813, 0.476], [8.394, 3.62, 1.046], [8.102, 1.895, 9.481], [0.529, 3.004, 9.729], [10.401, 9.298, 6.925], [3.292, 10.003, 0.83], [0.367, 4.632, 1.7], [7.7, 4.669, 4.532], [7.833, 4.856, 9.383], [2.065, 8.959, 5.649], [4.503, 9.547, 5.942], [6.059, 9.344, 0.915], [2.613, 10.449, 7.747], [1.271, 7.8, 1.144], [8.897, 9.602, 0.92], [3.358, 4.491, 1.988], [2.786, 4.409, 7.634], [2.347, 2.118, 7.013], [6.87, 8.846, 6.107], [7.53, 6.165, 6.632], [4.971, 7.137, 5.837], [9.278, 7.118, 0.583], [1.383, 7.536, 3.684], [5.463, 0.434, 3.789], [6.008, 4.423, 1.008], [7.401, 1.129, 6.506], [7.214, 9.588, 3.063], [4.441, 5.711, 3.901], [8.36, 9.768, 8.593], [0.8, 7.306, 9.05], [10.216, 1.753, 7.651], [3.906, 8.295, 3.516], [2.177, 5.438, 9.938], [9.37, 8.172, 3.142], [9.121, 10.313, 4.733], [2.851, 0.144, 3.659], [0.57, 10.084, 2.813], [5.682, 2.173, 9.102], [6.268, 7.211, 3.145], [5.809, 7.213, 8.444], [5.49, 9.692, 8.521], [3.22, 8.157, 9.175], [0.704, 10.008, 9.437], [5.095, 1.507, 1.193], [3.849, 7.156, 0.856], [7.477, 1.228, 1.694], [8.329, 5.777, 2.231], [2.257, 6.874, 6.955], [5.21, 3.487, 4.273], [8.643, 7.312, 8.607], [8.035, 2.168, 4.181], [5.448, 4.228, 6.927], [3.046, 2.099, 9.652]]}}, "structure_relaxed_by_dft": {"cubic_cell_side_angstrom": 10.489, "positions_angstrom": {"Al": [[7.195, 6.174, 8.345], [2.205, 7.178, 10.284], [5.322, 8.432, 7.129], [1.622, 5.679, 8.148], [3.503, 1.19, 0.603], [6.043, 0.255, 2.062], [7.727, 5.329, 0.633], [3.515, 4.085, 3.755]], "Hf": [[9.689, 8.579, 9.848], [6.714, 2.618, 0.39], [9.205, 5.211, 5.762], [1.66, 8.662, 7.69], [5.005, 8.315, 10.07], [4.212, 2.929, 7.828], [4.949, 5.924, 1.93], [10.363, 6.574, 2.307], [8.974, 0.166, 2.623], [5.937, 5.301, 5.316], [0.154, 8.915, 4.724], [7.646, 7.914, 1.89], [2.444, 8.996, 2.318], [3.02, 0.432, 5.717], [1.35, 1.237, 8.682], [9.021, 3.811, 3.017], [5.672, 8.836, 4.361], [8.555, 8.337, 6.915], [9.239, 3.346, 8.685], [1.365, 1.445, 3.295], [6.912, 0.61, 8.305], [9.352, 1.56, 5.75], [1.794, 3.835, 0.621], [1.546, 3.644, 6.036], [2.953, 7.001, 4.992], [6.173, 1.917, 4.942]], "O": [[9.718, 7.248, 5.657], [2.328, 5.042, 4.859], [0.218, 4.828, 7.322], [4.731, 1.602, 6.389], [10.026, 1.95, 2.585], [0.86, 0.789, 5.226], [8.501, 3.519, 6.874], [10.083, 5.359, 3.942], [2.212, 2.0, 1.521], [2.609, 2.65, 4.407], [10.276, 3.255, 5.024], [6.426, 6.812, 0.523], [8.405, 3.639, 1.024], [8.099, 1.89, 9.429], [0.543, 2.982, 9.7], [10.341, 9.292, 6.852], [3.317, 9.941, 0.759], [0.384, 4.612, 1.688], [7.667, 4.591, 4.535], [7.76, 4.833, 9.345], [2.051, 8.91, 5.587], [4.47, 9.52, 5.946], [6.004, 9.316, 0.985], [2.602, 10.395, 7.684], [1.134, 7.834, 1.044], [8.855, 9.501, 0.929], [3.349, 4.466, 1.978], [2.752, 4.375, 7.602], [2.387, 2.092, 6.985], [6.82, 8.831, 6.115], [7.493, 6.175, 6.583], [4.926, 7.122, 5.836], [9.139, 6.964, 0.553], [1.403, 7.475, 3.59], [5.44, 0.476, 3.812], [6.01, 4.43, 1.059], [7.413, 1.113, 6.48], [7.187, 9.574, 3.09], [4.385, 5.703, 3.893], [8.349, 9.723, 8.563], [0.774, 7.244, 8.981], [10.234, 1.793, 7.592], [3.905, 8.256, 3.507], [2.184, 5.424, 9.898], [9.329, 8.121, 3.134], [9.106, 10.263, 4.69], [2.854, 0.102, 3.592], [0.58, 10.025, 2.781], [5.683, 2.191, 9.066], [6.251, 7.156, 3.226], [5.762, 7.201, 8.445], [5.46, 9.68, 8.532], [3.187, 8.11, 9.109], [0.693, 9.947, 9.363], [5.092, 1.537, 1.202], [3.73, 7.194, 0.93], [7.473, 1.224, 1.651], [8.276, 5.752, 2.293], [2.214, 6.827, 6.896], [5.187, 3.498, 4.267], [8.595, 7.266, 8.575], [8.035, 2.114, 4.123], [5.435, 4.254, 6.897], [3.061, 2.101, 9.606]]}}, "run_times": ["melt and quench on the learned potential PET-MAD-S 1.6 (with VASP's single points, to correct its pressure), 5 runs (98 atoms): 4,718 to 8,728 s each on 4 vCPUs (AMD EPYC, Intel Xeon).", "r²SCAN+rVV10 relaxation in VASP, 6 runs (98 atoms): 224 to 883 s each on 16 vCPUs (AMD EPYC, Intel Xeon).", "r²SCAN response to a field in VASP, 4 runs (98 atoms): 670 to 1,563 s each on 16 vCPUs (AMD EPYC, Intel Xeon).", "r²SCAN+rVV10 force constants in VASP, 4 runs (98 atoms): 545 to 788 s each on 16 vCPUs (AMD EPYC, Intel Xeon).", "r²SCAN+rVV10 elastic constants in VASP, 6 runs (98 atoms): 684 to 1,573 s each on 16 vCPUs (AMD EPYC, Intel Xeon).", "HSE06 levels in VASP, 4 runs (98 atoms): 147 to 276 s each on 16 vCPUs (AMD EPYC).", "r²SCAN optical spectrum in VASP, 4 runs (98 atoms): 454 to 995 s each on 16 vCPUs (AMD EPYC).", "melt and quench on the learned potential PET-MAD-S 1.6 (98 atoms): 4,711 s on 4 vCPUs (AMD EPYC)."]}